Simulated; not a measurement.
{"material": "amorphous SiO₂/largely crystalline HfO₂ with an oxide layer of 75% La and 25% Hg", "family": "dipole layers between amorphous silica and largely crystalline hafnia", "design": {"dopant": "La", "codopant": "Hg", "share": 25}, "added_cations_1e14_per_cm2": {"Hg": 1.81, "La": 5.44}, "method": "Learned potentials made this structure. NEP89 quenched the two films, and PET-MAD relaxed them, and then, with every mass set to 25 u, melted the middle of the stack at 5000 K, held it at 3200 K for 4.5 ps, cooled it to 1400 K in 9 ps and then to 100 K, and relaxed it. r²SCAN at 500 eV (PAW, Γ point, dipole correction) then relaxed it for up to 12 steps, towards 0.12 eV/Å. Atoms tagged 0 stayed where the potentials put them, and those tagged 2 moved as one body. The undoped stacks' and crystalline oxides' values were calculated beforehand in the DFT code, with the same PAW files. A threshold shift is the vacuum step of a blank, which is the same stack with a layer of HfO₂, less this stack's.", "check_against_measurements": "This method missed its check: for six elements, differences between mean shifts were 0.32 V off, where 0.25 was allowed and predicting no change gives 0.44. That supports a large change's direction, and not its size. The other quantities are unchecked. No measured shift was compared for Hg.", "limits": "There is no silicon channel, gate metal or fixed charge, and the layer was put at the interface by hand. The potentials have no explicit long-range electrostatics. PET-MAD's energies favour large dipoles more than r²SCAN's do, so it probably exaggerates differences between layers. The slab's free faces can set its gap. The melt's height is fixed by an assumed volume for each oxide, which the added thickness mostly repeats.", "note": "This is one small glass. Its step scatters from glass to glass by 0.6 to 1.2 V, depending on the layer, so only the mean of many is a prediction. A state's shares are as the DFT code divides it among the atoms, and another division would give other shares.", "zero_of_the_shifts": "The blank only adds HfO₂ to HfO₂, which should shift nothing, yet its vacuum step lies 0.26 ± 0.05 V from that of the stack with no layer, for an unknown cause. So the zero of these shifts is unsure by about that much, and those from the blank were mostly more negative than the measured ones.", "threshold_shift_of_all_cells_V": {"mean": -0.756, "standard_error": 0.068, "cells": 102, "mean_from_the_stack_with_no_layer": -0.483}, "left_out_of_the_mean_because": "the gap was under 0.2 eV", "r2SCAN": {"vacuum_step_hafnia_less_silica_eV": -0.091, "slab_gap_eV": 0.035, "highest_filled_state_shares": {"Si": 0.0, "O": 0.95, "Hf": 0.04, "Hg": 0.0, "La": 0.0}, "lowest_empty_state_shares": {"Si": 0.03, "O": 0.47, "Hf": 0.0, "Hg": 0.49, "La": 0.01}, "threshold_shift_V": -1.693, "largest_force_left_eV_per_angstrom": 0.408, "dopants": {"Hg": {"effective_coordination_number": 2.64, "oxygen_bond_angstrom": 2.243, "share_of_its_oxygens_on_Si": 1.0, "share_of_its_oxygens_on_Hf": 0.0}, "La": {"effective_coordination_number": 5.01, "oxygen_bond_angstrom": 2.381, "share_of_its_oxygens_on_Si": 0.48, "share_of_its_oxygens_on_Hf": 0.57}}, "Si_O_Si_bridges": 41, "oxygens_on_one_Si": 15, "O_O_bonds": 0}, "structure_from_the_learned_potentials": {"cell_angstrom": [10.5, 10.5, 29.0], "elements": "Si Si Si O O Si O Si O O O O O Si O Si O Si O O O Si O O Si O O O O O Si Si Si O Si Si O Si O O O O Si O Si O O O O O Si Si O O O Si Si O O O Si O O Si O O O O O O O O O O Hf O Hf Hf Hf O O Hf O O O O O O Hf Hf O Hf Hf O O Hf Hf O O Hf Hf Hf O O O Hf O Hf O Hf Hf O O O O O Hf O O Hf O O O O O O O O O O Hf O O O O O Hf O O Hf O O O Hf O Hg La O La O La Hg O O La La O O O O O La O", "tags": "0111111110000101010111011111001000110011111001111100000000010000100101112111222211211221122121221212212121112212111211221111212112112221212222211111111111111111111", "positions_angstrom": [[6.223, 4.49, 6.384], [6.097, 4.425, 9.458], [8.382, 2.602, 10.45], [4.402, 1.037, 10.267], [2.156, 0.207, 15.14], [0.732, 5.519, 10.767], [2.42, 9.1, 11.199], [9.248, 0.466, 16.746], [9.726, 5.46, 11.232], [4.187, 0.811, 5.734], [7.568, 8.087, 5.836], [6.368, 3.982, 7.912], [7.666, 4.291, 5.636], [3.722, 8.315, 11.848], [9.73, 7.758, 7.317], [4.673, 2.351, 11.201], [4.166, 2.169, 7.928], [7.349, 1.873, 12.978], [9.373, 4.705, 7.571], [8.604, 2.502, 12.055], [5.692, 5.83, 13.317], [4.173, 6.023, 13.71], [4.89, 8.663, 6.189], [1.298, 6.994, 10.442], [7.175, 8.832, 16.245], [6.005, 5.971, 9.77], [7.311, 7.43, 11.215], [1.144, 5.183, 16.506], [3.679, 10.112, 8.027], [10.27, 10.38, 7.044], [7.287, 10.352, 9.22], [9.988, 9.17, 8.058], [6.169, 7.696, 6.645], [6.127, 0.39, 8.209], [6.164, 7.691, 9.96], [2.405, 3.714, 12.85], [9.416, 6.224, 5.287], [9.2, 7.764, 5.782], [0.975, 4.829, 9.293], [1.436, 2.962, 13.903], [3.338, 6.929, 12.613], [10.395, 9.095, 11.309], [1.091, 8.587, 10.346], [8.571, 9.499, 8.735], [10.389, 3.931, 8.583], [3.404, 4.555, 13.824], [7.827, 1.194, 9.956], [4.899, 3.613, 10.206], [4.666, 7.923, 10.615], [7.761, 0.374, 13.413], [9.216, 4.729, 5.941], [3.746, 9.859, 6.407], [6.428, 7.874, 8.268], [5.076, 3.48, 5.779], [2.205, 9.547, 5.867], [0.645, 10.102, 5.711], [0.906, 2.618, 6.042], [0.977, 9.071, 8.678], [0.717, 1.18, 5.239], [1.693, 4.667, 11.783], [3.995, 2.358, 6.308], [5.842, 6.102, 6.346], [2.51, 2.918, 5.916], [4.596, 0.791, 8.69], [6.485, 9.42, 10.226], [0.59, 2.769, 7.662], [10.373, 3.712, 5.365], [7.819, 10.25, 16.8], [10.183, 8.895, 5.016], [7.407, 2.914, 14.191], [5.971, 2.028, 12.118], [4.167, 9.342, 13.054], [9.855, 4.632, 22.162], [4.478, 0.555, 20.369], [4.11, 9.931, 14.985], [3.883, 6.68, 15.157], [1.106, 0.497, 22.455], [6.355, 8.405, 23.552], [2.851, 3.158, 23.554], [6.355, 9.879, 22.163], [2.5, 0.998, 17.888], [8.292, 4.676, 18.683], [6.354, 1.906, 21.969], [1.104, 1.097, 20.325], [8.436, 4.622, 16.718], [4.603, 1.862, 23.927], [1.104, 1.867, 23.927], [10.186, 3.568, 19.093], [6.247, 1.504, 19.761], [9.854, 3.16, 23.554], [2.856, 9.882, 22.168], [4.494, 4.664, 18.694], [6.351, 3.157, 23.554], [2.928, 6.252, 18.203], [1.104, 7.115, 23.928], [9.858, 8.41, 23.556], [2.273, 7.023, 16.231], [2.855, 1.909, 21.969], [6.353, 5.477, 18.581], [4.604, 0.495, 22.454], [4.602, 5.743, 22.447], [6.75, 7.41, 19.494], [6.358, 7.155, 21.965], [10.114, 0.434, 18.152], [8.1, 1.862, 23.925], [10.158, 7.601, 19.903], [8.112, 8.299, 15.028], [2.977, 1.75, 19.723], [8.105, 7.112, 23.921], [1.104, 5.748, 22.451], [3.137, 7.481, 19.901], [1.1, 4.309, 23.98], [8.102, 0.683, 20.37], [9.842, 6.165, 18.455], [4.651, 1.333, 15.189], [4.603, 4.303, 23.975], [9.739, 1.695, 19.762], [4.806, 3.02, 19.764], [9.86, 1.911, 21.97], [2.855, 8.407, 23.554], [4.32, 5.817, 20.382], [9.232, 5.523, 14.148], [10.282, 10.236, 15.741], [4.921, 8.253, 19.561], [8.103, 4.304, 23.976], [7.722, 2.803, 19.046], [9.857, 9.882, 22.167], [1.067, 7.704, 14.717], [2.533, 3.575, 18.783], [6.354, 4.629, 22.162], [1.093, 4.962, 18.56], [8.113, 5.927, 20.353], [4.606, 7.11, 23.921], [2.853, 7.159, 21.967], [9.865, 7.161, 21.968], [3.129, 8.879, 16.578], [8.103, 5.744, 22.45], [1.17, 5.983, 20.316], [2.851, 4.631, 22.165], [8.104, 0.493, 22.454], [4.606, 9.552, 23.979], [8.103, 9.554, 23.98], [1.107, 9.557, 23.984], [1.463, 9.967, 17.01], [8.408, 8.487, 19.79], [1.162, 1.308, 10.775], [9.751, 3.539, 14.828], [3.375, 2.609, 12.112], [6.537, 2.388, 16.405], [0.752, 8.095, 17.34], [2.935, 2.605, 15.947], [7.519, 9.119, 12.394], [9.001, 1.991, 16.374], [9.702, 2.98, 9.682], [9.445, 6.788, 16.085], [0.589, 9.496, 13.549], [5.728, 9.171, 15.71], [5.763, 1.072, 17.98], [4.645, 3.794, 16.852], [7.394, 3.871, 10.292], [1.408, 8.585, 19.878], [7.743, 5.447, 12.412], [7.251, 7.758, 17.47]]}, "structure_after_r2SCAN": {"cell_angstrom": [10.5, 10.5, 29.0], "elements": "Si Si Si O O Si O Si O O O O O Si O Si O Si O O O Si O O Si O O O O O Si Si Si O Si Si O Si O O O O Si O Si O O O O O Si Si O O O Si Si O O O Si O O Si O O O O O O O O O O Hf O Hf Hf Hf O O Hf O O O O O O Hf Hf O Hf Hf O O Hf Hf O O Hf Hf Hf O O O Hf O Hf O Hf Hf O O O O O Hf O O Hf O O O O O O O O O O Hf O O O O O Hf O O Hf O O O Hf O Hg La O La O La Hg O O La La O O O O O La O", "tags": "0111111110000101010111011111001000110011111001111100000000010000100101112111222211211221122121221212212121112212111211221111212112112221212222211111111111111111111", "positions_angstrom": [[6.223, 4.49, 6.384], [6.153, 4.438, 9.448], [8.416, 2.533, 10.454], [4.374, 1.073, 10.247], [1.974, 0.004, 15.173], [0.5, 5.61, 10.739], [2.608, 9.052, 10.908], [9.232, 0.294, 16.624], [9.488, 5.324, 11.002], [4.187, 0.811, 5.734], [7.568, 8.087, 5.836], [6.368, 3.982, 7.912], [7.666, 4.291, 5.636], [3.761, 8.261, 11.782], [9.73, 7.758, 7.317], [4.52, 2.469, 11.07], [4.166, 2.169, 7.928], [7.115, 2.01, 12.966], [9.373, 4.705, 7.571], [8.519, 2.288, 12.05], [5.61, 6.138, 13.166], [4.084, 6.02, 13.528], [4.89, 8.663, 6.189], [0.784, 7.225, 10.66], [7.082, 8.816, 16.139], [6.275, 5.964, 9.832], [7.435, 7.584, 11.253], [1.128, 4.965, 16.38], [3.679, 10.112, 8.027], [10.27, 10.38, 7.044], [7.276, 10.335, 9.205], [9.988, 9.17, 8.058], [6.169, 7.696, 6.645], [6.127, 0.39, 8.209], [6.279, 7.71, 9.982], [2.272, 3.761, 12.684], [9.416, 6.224, 5.287], [9.2, 7.764, 5.782], [0.916, 4.953, 9.274], [1.407, 2.946, 13.754], [3.16, 6.933, 12.502], [10.712, 9.812, 11.139], [1.16, 8.736, 10.292], [8.571, 9.499, 8.735], [10.389, 3.931, 8.583], [3.538, 4.456, 13.404], [7.909, 1.168, 9.851], [4.833, 3.75, 10.131], [4.781, 7.776, 10.658], [7.184, 0.533, 13.576], [9.216, 4.729, 5.941], [3.746, 9.859, 6.407], [6.428, 7.874, 8.268], [5.076, 3.48, 5.779], [2.205, 9.547, 5.867], [0.645, 10.102, 5.711], [0.906, 2.618, 6.042], [0.977, 9.071, 8.678], [0.717, 1.18, 5.239], [1.45, 4.816, 11.801], [3.995, 2.358, 6.308], [5.842, 6.102, 6.346], [2.51, 2.918, 5.916], [4.596, 0.791, 8.69], [6.438, 9.462, 10.223], [0.59, 2.769, 7.662], [10.373, 3.712, 5.365], [7.73, 10.228, 16.728], [10.183, 8.895, 5.016], [7.283, 3.191, 14.029], [5.736, 2.275, 12.107], [4.105, 9.288, 13.011], [9.905, 4.601, 21.961], [4.523, 0.487, 20.19], [3.973, 9.844, 14.97], [3.742, 6.458, 15.032], [1.156, 0.466, 22.254], [6.405, 8.375, 23.351], [2.901, 3.128, 23.353], [6.405, 9.848, 21.962], [2.527, 0.845, 17.789], [8.253, 4.551, 18.501], [6.404, 1.876, 21.768], [1.142, 1.02, 20.143], [8.477, 4.527, 16.534], [4.653, 1.832, 23.726], [1.155, 1.836, 23.726], [10.173, 3.488, 18.982], [6.266, 1.444, 19.571], [9.904, 3.13, 23.353], [2.906, 9.851, 21.968], [4.518, 4.589, 18.495], [6.402, 3.127, 23.353], [2.96, 6.116, 18.042], [1.155, 7.084, 23.727], [9.908, 8.379, 23.355], [2.209, 6.824, 16.169], [2.905, 1.879, 21.768], [6.361, 5.411, 18.327], [4.654, 0.465, 22.253], [4.652, 5.713, 22.246], [6.769, 7.282, 19.373], [6.408, 7.125, 21.764], [10.084, 0.403, 18.021], [8.15, 1.832, 23.724], [10.301, 7.582, 19.583], [7.987, 8.363, 14.852], [3.033, 1.682, 19.58], [8.156, 7.082, 23.72], [1.154, 5.718, 22.25], [3.229, 7.445, 19.7], [1.151, 4.279, 23.78], [8.129, 0.636, 20.174], [9.793, 5.988, 18.345], [4.474, 1.222, 15.085], [4.653, 4.273, 23.774], [9.785, 1.635, 19.645], [4.833, 2.971, 19.591], [9.911, 1.881, 21.77], [2.905, 8.377, 23.353], [4.424, 5.794, 20.168], [9.161, 5.62, 13.993], [10.196, 9.706, 15.9], [4.981, 8.222, 19.36], [8.153, 4.274, 23.776], [7.704, 2.646, 18.659], [9.907, 9.851, 21.966], [0.981, 7.484, 14.672], [2.526, 3.46, 18.569], [6.404, 4.598, 21.961], [1.074, 4.855, 18.436], [8.034, 5.758, 20.174], [4.656, 7.08, 23.72], [2.903, 7.128, 21.766], [9.915, 7.13, 21.767], [3.024, 8.678, 16.556], [8.153, 5.713, 22.249], [1.241, 6.045, 20.091], [2.902, 4.601, 21.965], [8.154, 0.463, 22.253], [4.657, 9.522, 23.778], [8.153, 9.523, 23.779], [1.157, 9.527, 23.783], [1.432, 9.709, 17.244], [8.491, 8.319, 19.561], [1.109, 1.253, 10.785], [9.732, 3.633, 14.738], [2.962, 2.627, 11.639], [6.508, 2.173, 16.214], [0.649, 7.768, 17.376], [2.82, 2.519, 15.983], [7.174, 9.177, 12.623], [9.118, 1.712, 15.903], [9.857, 2.897, 9.787], [9.302, 6.789, 16.016], [0.505, 9.35, 13.792], [5.602, 9.114, 15.677], [5.66, 0.98, 17.823], [4.633, 3.648, 16.691], [7.388, 3.732, 10.248], [1.574, 8.715, 19.405], [7.597, 5.484, 12.348], [7.254, 7.693, 17.292]]}, "run_times": ["melt and quench of 2 cells with the learned potential PET-MAD, 64 runs (163 atoms): 2,840 to 6,545 s each on 4 vCPUs (AMD EPYC, Intel Xeon).", "r²SCAN relaxation, 112 runs (163 atoms): 130 to 1,193 s each on 16 vCPUs (AMD EPYC, Intel Xeon).", "HSE06 single point, 4 runs (163 atoms): 837 to 1,008 s each on 16 vCPUs (Intel Xeon)."]}